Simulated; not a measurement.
{"title": "First ligand exchange, on hydroxylated anatase TiO₂(001), with 4.7 terminal OH per nm²: Ta(NMe₂)₅ binds at O–H and loses NMe₂ as HNMe₂", "sort": "first ligand exchange", "process": "Steps of this sort occur in a precursor's half-cycle of atomic layer deposition. These molecules and this surface are one of many combinations that were calculated for comparison, and need not be a working process.", "equation": "O–H* + Ta(NMe₂)₅ → O–Ta(NMe₂)₄* + HNMe₂", "notation": "A star marks what is bound to the surface. NMe₂ is dimethylamido.", "surface": "hydroxylated anatase TiO₂(001), with 4.7 terminal OH per nm²", "molecules": ["Ta(NMe₂)₅, pentakis(dimethylamido)tantalum (PDMAT)", "HNMe₂, dimethylamine"], "series": [{"series": "on several surfaces: Ta(NMe₂)₅ binds at X–H and loses NMe₂ as HNMe₂", "what_changes": "the surface", "here": "hydroxylated anatase TiO₂(001), with 4.7 terminal OH per nm²"}], "method": {"slab": "The slab was cut from the bulk crystal, with 4 trilayers, of which the lowest 2 are held. Split water has opened every third row of its Ti–O–Ti bridges, at places that were sought with the learned potential PET-MAD and ranked in r²SCAN+rVV10. Its back has the same ending, which is held too. The cell has r²SCAN+rVV10's own lattice constants. The spacing of the opened rows is this cell's, and the slab leaves out the real clean face's reconstruction. One OH in six gives no hydrogen bond. For this record DFT relaxed all but the 63 held atoms of the slab's 126 (Ti₃₆H₁₂O₇₈), in a periodic cell of 11.33 by 11.33 Å at 90° (1.28 nm²) that is 32.5 Å high.", "dft": "Plane-wave PAW DFT in our DFT code, with a cutoff of 540 eV (around which the plane waves fade out), a 2×2 mesh of k-points shifted from Γ by 0.5 and 0.5 of a step, Gaussian smearing of 0.01 eV and a dipole correction. Each gas is one molecule in a box, at the same cutoff. Structures were converged on r²SCAN+rVV10's own forces, to 0.03 eV/Å unless a doubt says otherwise, by our optimiser, in which a learned potential only chooses the next point. Each energy is then a single point with a search for lower electronic states, magnetic ones included. The values in HSE06-D3(BJ), rev-vdW-DF2 and RPBE are such single points on r²SCAN+rVV10's structures, and not those methods' own minima or saddles. RPBE has no dispersion term, so can put a state that dispersion binds, as it does a large adsorbed molecule, far too high.", "search": "Paths were searched with the potential PET-MAD (PET-MAD-S 1.6, learned from r²SCAN without spin), with D3(BJ) added. From 26 choices of reacting atoms it relaxed 286 poses with the bonds half made, tried to climb from 33 of them to saddles, and drove the bonds from 20 other starts, and found 31 paths, repeats included. The choices were of these sorts: at an OH bonded to one Ti, with that group's own hydrogen; at an OH bonded to one Ti, with the proton of a neighbour, an OH bonded to one Ti; at an OH bonded to one Ti, with that group's own hydrogen, from a start that also touches an OH bonded to one Ti; at an OH bonded to one Ti, with that group's own hydrogen, from a start that also touches an O atom bonded to three Ti. A second learned potential made 184 further searches for saddles and relaxed 200 poses of the adsorbed gas. The path that is given began as the second potential's proposal. One of the lowest paths was then tried in DFT. A lower path, or another reaction altogether, may exist. Any barrier between the gas and the path's start wasn't searched for in DFT.", "zero_point_terms": "They are harmonic, from the vibrations of 17 atoms at and around the reacting bonds, with all the others held. Each is for r²SCAN+rVV10's own states, and needn't suit a method whose value is between others. None is given for a value whose free molecule isn't wholly among those atoms."}, "known_errors": ["This sort of step missed our check against measurements. Against 4 measured apparent activation energies, of silanes with silica's OH and of water with Al–CH₃, with zero-point terms added, r²SCAN+rVV10 was off by 0.27 eV on average (31% of their mean size), and too low in 2. On the same structures the error was 0.26 eV (30%) in HSE06-D3(BJ), 0.28 eV (33%) in rev-vdW-DF2, 0.48 eV (56%) in RPBE. Of 5 differences over 0.3 eV between those cases, r²SCAN+rVV10 had the right sign in 3, and was off by 0.45 eV (55%) on average. One reference was measured in supercritical CO₂, and one is our slope through two measured rates. No barrier of a metal precursor, or on a nitride, was checked. As a rough test of energies, one molecule's ligand exchanges in r²SCAN+rVV10 released this share of a whole cycle's measured heat, which includes the film's condensation: 72% for Al₂O₃.", "In 97 random steps of this kind, searched with one potential, a second search with twice the tries found a path more than 0.1 eV lower, or one with no barrier, in 16, where barriers averaged 0.9 eV. Three slower ones hadn't ended, and neither search can find a mechanism that wasn't among its routes.", "On our structures, mostly of non-metals, VASP's single points repeated 133 of r²SCAN+rVV10's barriers to 0.008 eV on average (1% of their mean size), and 159 reaction energies to 0.012 eV (1%). A finer k-mesh moved such values by under 0.01 eV on average (under 1%), and by 0.17 eV at most.", "Energies are electronic ones, extrapolated to no smearing, with no zero-point, thermal or entropy terms and no spin–orbit coupling. They hold for this slab and coverage, and the slab's size wasn't varied for this case."], "reacting_bonds": {"site_and_mechanism": "at an OH bonded to one Ti, with that group's own hydrogen", "bonds_to_form": ["H126–N129", "Ta127–O123"], "bonds_to_break": ["O123–H126"], "bonds_free_to_break_or_stay": ["Ta127–N129"]}, "outcome": "No barrier was found along this path. DFT followed it downhill to the reacted state. It starts 0.59 eV below the reactants apart, with the gas's nearest atom 2.4 Å from one of the surface's. The gas can also stay whole, as the adsorbed complex, and the barrier from that is unknown. The path's largest rise is from the path's end to the products apart.", "values": [{"quantity": "barrier from the path's start to its end", "definition": "No saddle was found, in r²SCAN+rVV10. The other methods didn't test that.", "eV": {"r²SCAN+rVV10": 0.0}}, {"quantity": "largest rise", "definition": "Each method's own largest rise from one state to a later one, between the reactants and the products, among the states that it calculated, but for the adsorbed complex. In r²SCAN+rVV10 it's from the path's end to the products apart.", "eV": {"r²SCAN+rVV10": 0.83, "HSE06-D3(BJ)": 0.72, "rev-vdW-DF2": 0.67, "RPBE": 0.43}, "agreement": "The slab's 3 methods with dispersion span 0.16 eV, or 19% of r²SCAN+rVV10's value.", "zero_point_term_to_add_eV": {"r²SCAN+rVV10": -0.11}}, {"quantity": "adsorption energy", "definition": "The energy of the adsorbed complex less that of the reactants apart. It's negative where the gas binds, before it reacts. Only places near the reacting sites were searched.", "eV": {"r²SCAN+rVV10": -0.86, "HSE06-D3(BJ)": -0.96, "rev-vdW-DF2": -0.7, "RPBE": 0.53}, "agreement": "The slab's 3 methods with dispersion agree on the sign, and span 0.26 eV, or 30% of r²SCAN+rVV10's value. RPBE, without dispersion, has the opposite sign to r²SCAN+rVV10."}, {"quantity": "reaction energy", "definition": "The energy of the products apart less that of the reactants apart. It's negative where the step releases energy. The surface after was relaxed from this path's end, and may not be in its lowest form.", "eV": {"r²SCAN+rVV10": -1.13, "HSE06-D3(BJ)": -1.26, "rev-vdW-DF2": -0.95, "RPBE": -0.04}, "agreement": "The slab's 3 methods with dispersion agree on the sign, and span 0.31 eV, or 27% of r²SCAN+rVV10's value. RPBE, without dispersion, has the same sign as r²SCAN+rVV10."}, {"quantity": "reaction energy to the lowest product found", "definition": "The same equation's energy, to the lowest product of a separate search over sites and conformers, which a learned potential proposed and DFT relaxed. No path to that product was calculated. This case's series take this value. Its route or site, before it relaxed: at an OH bonded to one Ti, with that group's own hydrogen, from a start that also touches an OH bonded to one Ti. In it O116 is bonded to Ti105 and Ta127; O123 is bonded to H126 and Ti106; Ta127 is bonded to N147, N156, N165, N138 and O116.", "eV": {"r²SCAN+rVV10": -1.59, "HSE06-D3(BJ)": -1.77, "rev-vdW-DF2": -1.43, "RPBE": -0.4}, "agreement": "The slab's 3 methods with dispersion agree on the sign, and span 0.34 eV, or 21% of r²SCAN+rVV10's value. RPBE, without dispersion, has the same sign as r²SCAN+rVV10."}, {"quantity": "reaction energy before anything leaves", "definition": "The energy of the path's end less that of the reactants apart.", "eV": {"r²SCAN+rVV10": -1.96, "HSE06-D3(BJ)": -1.98, "rev-vdW-DF2": -1.61, "RPBE": 0.43}, "agreement": "The slab's 3 methods with dispersion agree on the sign, and span 0.37 eV, or 19% of r²SCAN+rVV10's value. RPBE, without dispersion, has the opposite sign to r²SCAN+rVV10."}, {"quantity": "desorption energy of what leaves", "definition": "The energy of the products apart less that of the path's end. It includes the surface's relaxation afterwards, and no barrier to it was searched for.", "eV": {"r²SCAN+rVV10": 0.83, "HSE06-D3(BJ)": 0.72, "rev-vdW-DF2": 0.67, "RPBE": -0.47}, "agreement": "The slab's 3 methods with dispersion agree on the sign, and span 0.16 eV, or 19% of r²SCAN+rVV10's value. RPBE, without dispersion, has the opposite sign to r²SCAN+rVV10.", "zero_point_term_to_add_eV": {"r²SCAN+rVV10": -0.11}}], "states": {"about": "All of these are r²SCAN+rVV10's, unless a key names another method. An atom's number is its place in the cell, and a bonded neighbour is any atom within about 1.3 times the sum of the covalent radii, which at a saddle can be a mere contact. Energies count from the surface before the step, with any arriving gas far away. Stiff vibrations are the harmonic ones above 1300 cm⁻¹, of the atoms around the reacting bonds alone. Atoms' moments are Hirshfeld's. A slab's gap and edges are those of the whole thin slab at its k-points, surface states and underside included, so they aren't the material's own. Those points omit Γ, so they can overstate even the slab's gap, and serve only to compare states. Where a molecule has no bound empty level, its LUMO is a state of its box. The dipole is the whole cell's, and is positive where its positive end is on top.", "in_order": [{"state": "the surface before the step", "is": "a minimum", "lengths_Å": {"O123–H126": 0.96}, "stiff_vibrations_per_cm": [3814], "bonded_neighbours_Å": {"O123": "H126 0.96, Ti106 1.85", "H126": "O123 0.96"}, "bader_charges_e": {"O123": -1.17, "H126": 0.61}, "gap_eV": {"r²SCAN+rVV10": 3.1, "HSE06-D3(BJ)": 4.25}, "band_edges_from_the_vacuum_eV": {"r²SCAN+rVV10": {"highest_filled": -8.0, "lowest_empty": -4.9}, "HSE06-D3(BJ)": {"highest_filled": -8.79, "lowest_empty": -4.54}}, "dipole_e_Å": 0.01}, {"state": "the arriving gas", "is": "a molecule of TaC₁₀H₃₀N₅", "lengths_Å": {"Ta127–N129": 2.03}, "bonded_neighbours_Å": {"Ta127": "N156 1.98, N165 2.03, N129 2.03, N138 2.04, N147 2.04", "N129": "C130 1.44, C128 1.45, Ta127 2.03"}, "bader_charges_e": {"Ta127": 2.64, "N129": -1.22}, "homo_lumo_gap_eV": {"r²SCAN+rVV10": 3.62, "HSE06-D3(BJ)": 4.46}}, {"state": "the adsorbed complex", "is": "a minimum off the path, the lowest that was found with the gas whole, which may lie at another site", "energy_eV": -0.86, "lengths_Å": {"Ta127–N129": 2.04, "H136–H122": 1.94, "C130–H122": 2.44}, "bonded_neighbours_Å": {"H122": "O119 0.97", "Ta127": "N156 1.99, N147 2.03, N165 2.03, N138 2.04, N129 2.04", "N129": "C130 1.44, C128 1.45, Ta127 2.04", "C130": "H134 1.09, H135 1.10, H136 1.11, N129 1.44", "H136": "C130 1.11"}, "bader_charges_e": {"H122": 0.6, "Ta127": 2.65, "N129": -1.21, "C130": 0.39, "H136": -0.04, "sum over the atoms from the gas": 0.16}, "moments_muB": {"cell": -0.28}, "gap_eV": {"r²SCAN+rVV10": 0.02, "HSE06-D3(BJ)": 0.35}, "dipole_e_Å": 0.44}, {"state": "the path's start", "is": "no minimum, but the point from which DFT's free relaxation began, as the potential's search placed it", "energy_eV": -0.59, "lengths_Å": {"H126–N129": 3.4, "Ta127–O123": 4.63, "O123–H126": 0.97, "Ta127–N129": 2.03}}, {"state": "the path's end", "is": "a minimum", "energy_eV": -1.96, "lengths_Å": {"H126–N129": 1.02, "Ta127–O123": 2.21, "O123–H126": 2.38, "Ta127–N129": 2.48}, "bonded_neighbours_Å": {"O123": "Ti106 1.78, Ta127 2.21", "H126": "N129 1.02", "Ta127": "N165 2.00, N156 2.02, N138 2.04, N147 2.04, N129 2.48, O123 2.21", "N129": "H126 1.02, C128 1.47, C130 1.48, Ta127 2.48"}, "bader_charges_e": {"O123": -1.18, "H126": 0.39, "Ta127": 2.71, "N129": -1.09}, "gap_eV": {"r²SCAN+rVV10": 0.38, "HSE06-D3(BJ)": 1.25}, "dipole_e_Å": 0.6}, {"state": "the surface after the step", "is": "a minimum", "lengths_Å": {"Ta127–O123": 2.05}, "bonded_neighbours_Å": {"O123": "Ti106 1.80, Ta127 2.05", "Ta127": "N165 1.95, N156 2.02, N147 2.04, N138 2.04, O123 2.05"}, "bader_charges_e": {"O123": -1.19, "Ta127": 2.68}, "gap_eV": {"r²SCAN+rVV10": 0.66, "HSE06-D3(BJ)": 1.55}, "band_edges_from_the_vacuum_eV": {"r²SCAN+rVV10": {"highest_filled": -4.72, "lowest_empty": -4.06}, "HSE06-D3(BJ)": {"highest_filled": -5.31, "lowest_empty": -3.75}}, "dipole_e_Å": 0.6}, {"state": "the leaving gas", "is": "a molecule of C₂H₇N", "lengths_Å": {"H126–N129": 1.01}, "bonded_neighbours_Å": {"H126": "N129 1.01", "N129": "H126 1.01, C130 1.45, C128 1.45"}, "bader_charges_e": {"H126": 0.34, "N129": -1.03}, "homo_lumo_gap_eV": {"r²SCAN+rVV10": 5.15, "HSE06-D3(BJ)": 5.6}}]}, "structures": {"about": "Positions in Å of the reacting groups and the atoms that hold them, with the vacuum along +z. The slab is periodic in its plane, so two bonded atoms may be printed a cell apart. The minima and saddles are r²SCAN+rVV10's.", "the path's start": "Ti106 11.32 1.43 15.53; O123 11.24 2.47 17.07; H126 10.63 2.22 17.77; Ta127 11.05 1.88 21.66; C128 8.12 2.59 21.26; N129 9.48 2.92 20.90; C130 9.52 3.96 19.90; H131 7.52 2.28 20.39; H132 8.09 1.77 21.98; H133 7.62 3.45 21.71; H134 10.55 4.26 19.68; H135 8.97 4.86 20.23; H136 9.05 3.65 18.95; C137 10.71 -1.06 21.06; N138 10.23 0.27 20.71; C139 9.37 0.18 19.55; H140 9.87 -1.72 21.32; H141 11.39 -1.02 21.91; H142 11.24 -1.54 20.22; H143 9.02 1.16 19.24; H144 8.48 -0.44 19.76; H145 9.89 -0.29 18.70; C146 13.17 4.18 21.12; N147 12.01 3.67 21.81; C148 11.33 4.76 22.49; H149 13.65 3.40 20.54; H150 13.91 4.60 21.82; H151 12.90 5.00 20.43; H152 11.99 5.23 23.23; H153 10.44 4.40 23.01; H154 11.02 5.55 21.79; C155 9.73 0.49 24.04; N156 10.69 1.47 23.57; C157 11.38 2.08 24.70; H158 9.23 0.00 23.20; H159 8.96 0.96 24.67; H160 10.21 -0.28 24.65; H161 11.93 1.33 25.28; H162 12.08 2.84 24.35; H163 10.66 2.56 25.38; C164 13.98 1.22 22.04; N165 12.85 1.12 21.14; C166 13.25 0.55 19.88; H167 13.71 1.73 22.97; H168 14.36 0.22 22.30; H169 14.82 1.78 21.59; H170 13.97 1.18 19.34; H171 13.73 -0.43 20.02; H172 12.38 0.41 19.22", "the path's end": "Ti106 11.32 1.44 15.74; O123 11.28 2.17 17.36; H126 9.23 3.02 18.22; Ta127 11.38 1.73 19.53; C128 8.09 2.75 19.86; N129 9.36 3.13 19.23; C130 9.57 4.58 19.46; H131 7.27 3.36 19.48; H132 7.87 1.70 19.68; H133 8.17 2.92 20.94; H134 10.46 4.92 18.94; H135 9.70 4.74 20.53; H136 8.70 5.15 19.11; C137 10.25 -1.08 20.14; N138 10.17 0.10 19.30; C139 9.14 -0.08 18.32; H140 9.29 -1.28 20.64; H141 11.03 -0.97 20.89; H142 10.48 -1.97 19.53; H143 9.06 0.79 17.68; H144 8.15 -0.27 18.77; H145 9.36 -0.94 17.67; C146 13.38 3.96 19.07; N147 12.38 3.45 19.98; C148 12.27 4.34 21.11; H149 13.51 3.29 18.23; H150 14.36 4.09 19.56; H151 13.07 4.96 18.71; H152 13.23 4.41 21.66; H153 11.50 4.01 21.80; H154 12.03 5.37 20.79; C155 9.83 1.18 22.20; N156 11.06 1.54 21.51; C157 12.15 1.56 22.48; H158 9.05 0.94 21.49; H159 9.48 1.99 22.85; H160 9.99 0.30 22.84; H161 12.33 0.55 22.87; H162 13.07 1.92 22.03; H163 11.91 2.21 23.34; C164 14.40 1.04 19.86; N165 13.07 0.68 19.39; C166 13.15 -0.68 18.85; H167 14.39 2.02 20.35; H168 14.76 0.30 20.58; H169 15.12 1.08 19.03; H170 13.94 -0.75 18.10; H171 13.38 -1.40 19.65; H172 12.21 -0.96 18.38"}, "run_times": ["search for the step's paths with the learned potential PET-MAD and D3(BJ) (172 atoms): 8,749 s on 16 vCPUs (Intel Xeon).", "first guesses at the step's saddles with the learned potential PET-MAD and D3(BJ) (172 atoms): 1,037 s on 16 vCPUs (AMD EPYC).", "searches for saddles and their ends with a learned potential, and not DFT, 3 runs (172 atoms): 42 to 372 s each on one shared H100.", "turning groups about their bonds, with no energies: 4 s on 4 vCPUs (AMD EPYC).", "relaxations with a learned potential, and not DFT, 2 runs (162 to 172 atoms): 40 to 69 s each on one shared H100.", "checks of the proposed structures with the learned potential PET-MAD and D3(BJ), 2 runs (172 atoms): 170 to 638 s each on 8 vCPUs (AMD EPYC, Intel Xeon).", "r²SCAN+rVV10 relaxation in our DFT code, with the learned potential PET-MAD choosing the steps, 11 runs (126 to 172 atoms): 84 to 1,330 s each on 16 vCPUs (AMD EPYC, Intel Xeon).", "r²SCAN+rVV10 single point in our DFT code, with a search for lower electronic states, 13 runs (126 to 172 atoms): 269 to 4,470 s each on 16 vCPUs (AMD EPYC, AMD EPYC 9755, Intel Xeon).", "r²SCAN+rVV10 relaxation of a molecule in our DFT code, with the learned potential PET-MAD choosing the steps (46 atoms): 52 s on 16 vCPUs (AMD EPYC).", "r²SCAN+rVV10 single point of a molecule in our DFT code, with a search for lower electronic states (46 atoms): 48 s on 16 vCPUs (AMD EPYC).", "r²SCAN+rVV10 search for saddles and their ends in our DFT code, with the learned potential PET-MAD choosing the steps (172 atoms): 1,272 s on 16 vCPUs (AMD EPYC).", "search for the lowest product with the learned potential PET-MAD and D3(BJ) (172 atoms): 1,180 s on 16 vCPUs (AMD EPYC).", "r²SCAN+rVV10 relaxation of a molecule in our DFT code, with the learned potential PET-MAD choosing the steps, 2 runs (10 atoms): 26 to 34 s each on 8 vCPUs (AMD EPYC, Intel Xeon).", "r²SCAN+rVV10 single point of a molecule in our DFT code, with a search for lower electronic states, 2 runs (10 atoms): 25 to 31 s each on 8 vCPUs (AMD EPYC, AMD EPYC 9755).", "rev-vdW-DF2 single point in our DFT code, with a search for lower electronic states, 2 runs (126 to 162 atoms): 136 to 185 s each on 16 vCPUs (AMD EPYC).", "RPBE single point in our DFT code, with a search for lower electronic states, 2 runs (126 to 162 atoms): 183 to 387 s each on 16 vCPUs (AMD EPYC, Intel Xeon).", "a run of our DFT code that needed more memory, 2 runs (162 atoms): 715 to 1,360 s each on 16 vCPUs (AMD EPYC, Intel Xeon).", "HSE06-D3(BJ) single point in our DFT code, with a search for lower electronic states (162 atoms): 48 s on one H100.", "ωB97M-V single point in our DFT code, with a search for lower electronic states (162 atoms): 132 s on one H100.", "rev-vdW-DF2 single point of a molecule in our DFT code, with a search for lower electronic states (46 atoms): 31 s on 16 vCPUs (AMD EPYC).", "RPBE single point of a molecule in our DFT code, with a search for lower electronic states (46 atoms): 21 s on 16 vCPUs (AMD EPYC).", "HSE06-D3(BJ) single point of a molecule in our DFT code, with a search for lower electronic states (46 atoms): 11 s on one H200.", "rev-vdW-DF2 single point of a molecule in our DFT code, with a search for lower electronic states (10 atoms): 20 s on 8 vCPUs (AMD EPYC).", "RPBE single point of a molecule in our DFT code, with a search for lower electronic states (10 atoms): 13 s on 8 vCPUs (AMD EPYC).", "HSE06-D3(BJ) single point of a molecule in our DFT code, with a search for lower electronic states (10 atoms): 24 s on 8 vCPUs (AMD EPYC).", "HSE06-D3(BJ) single point in our DFT code, with a search for lower electronic states (126 atoms): 34 s on one H200.", "rev-vdW-DF2 single points on 3 structures in our DFT code, with a search for lower electronic states (172 atoms): 2,640 s on 16 vCPUs (AMD EPYC).", "RPBE single points on 3 structures in our DFT code, with a search for lower electronic states (172 atoms): 2,690 s on 16 vCPUs (Intel Xeon).", "HSE06-D3(BJ) single points on 3 structures in our DFT code, with a search for lower electronic states (172 atoms): 5,850 s on 32 vCPUs (Intel Xeon).", "r²SCAN+rVV10 force constants by finite differences in our DFT code, 5 runs (46 to 172 atoms): 533 to 7,235 s each on 16 vCPUs (AMD EPYC, Intel Xeon).", "r²SCAN+rVV10 force constants by finite differences in our DFT code (10 atoms): 162 s on 8 vCPUs (AMD EPYC)."]}